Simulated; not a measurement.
{"formula": "Li2CeCoH8", "space_group": "P-3m1", "property": "orbital make-up of the electronic states", "method": {"name": "r²SCAN, with Löwdin's projections of the states", "program": "our DFT code", "known_error": "In our tests on 61 crystals, our DFT code and VASP agreed within 0.05 eV on a centre and 1 point on a share nine times in ten, but another choice of orbitals often changes a share by 10 to 60% of itself, and typically moves a centre by 0.1 eV, or by 0.3 for an early metal's d and 0.7 for a metal's p."}, "notes": ["Our DFT code projects the states on free atoms' orbitals, made orthogonal by Löwdin's method, and our own script averages over energy, so counts and shares are approximate.", "The remaining notes are on the crystal's structure and ground state.", "r²SCAN leaves the 4f electron of trivalent Ce at the Fermi level, which can make an insulator a metal. A partly filled 4f shell has several states in r²SCAN, and a calculation can end in one that is up to 0.1 eV per atom above the lowest.", "Beside the open 4f shell of trivalent Ce, Eu or Yb, the gap in r²SCAN usually opens at the 4f levels, and was 4 to 8 times too narrow in our tests on five oxides.", "r²SCAN can choose the wrong magnetic order, or give one to a crystal that really has none."], "caution": "The crystal's structure or ground state is in some doubt; see the notes after the results.", "structure": {"cell": {"a": 4.374, "c": 6.072}, "sites": [["Li", "2d", "1/3", "2/3", 0.3943], ["Ce", "1a", 0, 0, 0], ["Co", "1b", 0, 0, 0.5], ["H", "2d", "1/3", "2/3", 0.0621], ["H", "6i", 0.1613, 0.8387, 0.648]], "relaxed_in": "r²SCAN", "starting_structure": "a calculated one from the Alexandria database"}, "values": {"filled_shells": null, "shares_of_the_band_edges_percent": null}, "ground_state": {"method": "r²SCAN", "program": "our DFT code", "energy_above_hull_meV_per_atom": 0, "magnetic_order": "ferromagnetic", "kind_of_order_is_decided_in_this_method": false}, "notes_on_the_results": {"notes": ["A run for this analysis departs from the ground state's: the gap between the same k-points is 0.25 eV in place of 0.49. So one of the two isn't converged, or they are in different states. For that reason its figures, which follow, don't count as the crystal's values. Filled states per atom, of the shells that this analysis covers, with their centre, and in brackets their mean energies around the 10% and the 90% mark: Ce 5d, 1.8 electrons at −3.87 eV (−6.08 to −2.60); Ce 4f, 0.7 electrons at −0.55 eV (−3.28 to 0.00); Co 3d, 7.9 electrons at −2.80 eV (−5.18 to −2.11); H 1s, 1.3 electrons at −4.37 eV (−7.10 to −2.76). Energies are from the valence-band top, and states are counted down to −12 eV, or −17 for Ce 5d. A shell may have gaps between its marks, and a little weight in a distant band can pull either one far out. The d shell of Ce is wide enough to take in part of its neighbours' states, so its count can be too high.", "A run for this analysis departs from the ground state's: the gap between the same k-points is 0.25 eV in place of 0.49. So one of the two isn't converged, or they are in different states. For that reason its figures, which follow, don't count as the crystal's values. States within 0.3 eV of the valence-band top: 99% Ce 4f. The highest filled state itself is 98% Ce 4f and 1% Ce 5d. States within 0.3 eV of the conduction-band bottom: 64% Ce 4f, 16% Co 3d, 14% Ce 5d and 4% H 1s. The lowest empty state itself is 48% Co 3d, 40% Ce 5d, 10% H 1s and 3% in other orbitals. The analysis covers only Ce 5d, Ce 4f, Co 3d and H 1s, so any other shell, such as the s of Li, Ce and Co, counts among the other orbitals, however large its part. The other spin's edge lies 1.47 eV below the top and 0.05 eV above the bottom. The top and the bottom have the same spin.", "The remaining notes are on the crystal's structure and ground state.", "The magnetic order is undecided, since the lowest states are too close to rank with confidence.", "The magnetic order is in doubt, since the runs that ranked the orders may have filled the orbitals differently."]}, "run_times": {"this_property": ["Our DFT code, r²SCAN single point with density of states, 2 runs (12 atoms, 2,025-point k-mesh for the density of states, spin-polarised): 25 s (847 k-points) and 26 s (320 k-points) on 16 vCPUs (Intel Xeon)."]}}